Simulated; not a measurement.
{"formula": "K", "space_group": "Im-3m", "property": "relaxed structure and ground state", "method": {"name": "rVV10", "program": "VASP 6.6.1", "in_general": "The crystal is relaxed with density functional theory in VASP, a plane-wave PAW code, using rVV10, a nonlocal van der Waals functional, with spin. DFT starts from a learned potential's guess (PET-MAD or PET-OMat) where that lies near the starting structure, and from the starting structure too where the guess goes far. A few collinear magnetic orders are tried wherever a moment survives, and the relaxation keeps the starting symmetry unless such an order lowers it. All this is at 0 K, for perfectly ordered crystals, without zero-point energy, spin–orbit coupling or a Hubbard U. VASP gives the energies, forces and stresses, and our own optimiser moves the atoms and the cell, with the stress corrected for the finite cutoff."}, "values": {"volume_Å3_per_atom": 67.69, "density_g_per_cm3": 0.96, "formation_energy_eV_per_atom": 0.0, "band_gap_eV": 0.0, "magnetic_order": "none"}, "structure": {"cell": {"a": 5.135}, "sites": [["K", "2a", 0, 0, 0]], "relaxed_in": "rVV10", "starting_structure": "a measured one from the Crystallography Open Database", "before_relaxation": {"space_group": "Im-3m", "cell": {"a": 5.247}, "sites": [["K", "2a", 0, 0, 0]]}}, "measured": ["Measured at 78 K: a = 5.247 Å (Barrett, Acta Crystallographica, 1956; COD 9011007). The relaxed volume is 6.3% smaller."], "notes_on_the_results": {"notes": ["Relaxed K: space group Im-3m, 1 atom in the primitive cell, 67.69 Å³ per atom, 0.96 g/cm³", "Neighbours: K has 8 K at 4.45 Å [cube].", "Formation energy: 0.000 eV per atom, from bcc K (space group Im-3m).", "Magnetism: no moments survive from a start with parallel spins. The first, coarse run had moments, which died in the relaxation.", "Band gap (rVV10): none, so it is a metal. The density of states at the Fermi level, averaged over about 0.1 eV, is 0.73 per eV per atom."]}, "run_times": {"this_calculation": ["VASP, rVV10 single point (1 atom, 4×4×4 k-mesh, spin-polarised, light settings): 9 s on 16 vCPUs (Intel Xeon).", "The learned potential PET-OMat, finite-difference Hessian to precondition DFT's relaxation, 3 runs (1 atom): 7 to 9 s each on 4 vCPUs, summing to 24 s.", "VASP, rVV10 relaxation, 3 runs (1 atom): from 41 s (12×12×12 k-mesh, 3 steps) to 84 s (9×9×9 k-mesh, spin-polarised, 5 steps) on 16 vCPUs, summing to 3.0 min.", "VASP, rVV10 single point with band energies (1 atom, 9×9×9 k-mesh, bands at 72 k-points): 14 s on 16 vCPUs (AMD EPYC).", "Together these used 57 vCPU-minutes."]}}